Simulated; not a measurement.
{"formula": "NbNiRu", "space_group": "Amm2", "property": "Mössbauer parameters", "of": {"nucleus": "99Ru"}, "method": {"name": "r²SCAN", "program": "dft", "known_error": "In our tests its isomer shifts missed 11 measured ones by 0.06 mm/s on average, of a range of 1.9."}, "notes": ["The parameters are for atoms at rest. Velocities are for the γ ray of 89.4 keV. The coupling is eQVzz, for the excited level's tabulated quadrupole moment Q of +231 mb (Stone, IAEA, INDC(NDS)-0833, 2021). A site's number counts its element's sites in the structure's order.", "The isomer shift is against Ru metal, from the density at the nucleus by a straight line that is fitted to the measured shifts of 11 sites. Four of those are complex ions, which we calculated in salts of our own choice. We haven't compared this nucleus's calculated couplings with measured ones."], "values": {"sites": {"Ru1": {"isomer_shift_mm_per_s": 0.04, "quadrupole_coupling_mm_per_s": -0.51, "Vzz_1e21_V_per_m2": -6.63, "asymmetry": 0.46, "Vzz_axis": "along b"}, "Ru2": {"isomer_shift_mm_per_s": 0.0, "quadrupole_coupling_mm_per_s": 0.2, "Vzz_1e21_V_per_m2": 2.61, "asymmetry": 0.69, "Vzz_axis": "along a"}}, "mean_isomer_shift_mm_per_s": 0.02}, "structure": {"cell": {"a": 3.648, "b": 3.902, "c": 11.734}, "sites": [["Nb", "2a", 0, 0, 0], ["Nb", "2a", 0, 0, 0.3072], ["Ni", "2a", 0, 0, 0.6481], ["Ni", "2b", 0.5, 0, 0.4883], ["Ru", "2b", 0.5, 0, 0.1518], ["Ru", "2b", 0.5, 0, 0.8208]], "relaxed_in": "r²SCAN", "starting_structure": "a calculated one from the Alexandria database"}, "ground_state": {"method": "r²SCAN", "program": "dft", "energy_above_hull_meV_per_atom": 51, "magnetic_order": "none"}, "notes_on_the_results": {"notes": ["By Löwdin's projections, Ru1's d orbitals hold 7.42 electrons, and dxy + dx²−y² − (dxz + dyz)/2 − dz² is +0.02, with z along the axis of Vzz; Ru2's d orbitals hold 7.36 electrons, and dxy + dx²−y² − (dxz + dyz)/2 − dz² is −0.08, with z along the axis of Vzz. These counts move charge from anions to cations, so they compare only between sites with like neighbours, and to about 0.03 electron. A positive imbalance makes Vzz more positive, but uneven p orbitals, which aren't counted, often outweigh it."]}, "run_times": {"this_property": ["r²SCAN single point with electric field gradients (6 atoms, 4,500 k-points): 37 s on 16 vCPUs (Intel Xeon).", "r²SCAN single point with electric field gradients (6 atoms, 2,304 k-points): 1.9 min on 4 vCPUs (Intel Xeon).", "r²SCAN single point (6 atoms, 972 k-points): 39 s on 4 vCPUs (Intel Xeon).", "Together these used 20 vCPU-minutes."]}}